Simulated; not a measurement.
{"film": "fluorosilicate glass (SiOF) with 7% F", "guest": "Cd", "method": "Plane-wave PAW DFT in our DFT code, at Γ, in fixed periodic cells with one added atom of the guest. Many starts were proposed by a learned potential, and r²SCAN found every structure here, with a cutoff of 330 eV, coarse grids and a held total spin. Energies are single points at those structures, with a free spin and the program's search for lower electronic states, in r²SCAN, r²SCAN+rVV10 and PBEsol at 570 eV, and in HSE06 and DD-PBE0 at 510 eV. (The cutoffs are smooth, and the program's warnings quote their upper ends, 10% higher.) Another method may prefer another site, spin or path than r²SCAN's. DD-PBE0 is PBE0 with 1/ε∞ of exact exchange, here 0.48. A full shell with a wide gap was tested for a magnetic state only in r²SCAN. There is no spin–orbit coupling, and no thermal or zero-point term. A cell's highest filled and lowest empty Kohn–Sham levels are given where they lie at the guest, shifted for its images, which can put them outside the gap.", "cells": "The film is modelled by 5 periodic cells, with no surface, which were chosen from 12 for a low energy and a wide gap. Each was built from chosen groups, with no dangling bond, by Wooten, Winer and Weaire's bond switching on our own rough springs, at a chosen 2.1 g/cm³, so its chemistry is assumed, and a deposited film has more defects. The learned potential PET-MAD-S 1.6 then relaxed each, with or without a brief anneal, and kept whichever of 50 or more local disturbances lowered it, and r²SCAN+rVV10 relaxed it to zero stress. This record uses 3 of them.", "check_against_measurements": "We found no measured energy of solution or charge level to check these against. Ten ions' bonds in silica, two silicate glasses and As₂Se₃ were a mean of 3.7% from those in X-ray absorption, and mostly too long, which missed our mark of 3%. The measured ions have compensating charges nearby, which these lack, and six are in a glass of another composition.", "known_errors": "Cells scatter by a median 0.14 eV, and in 10 trials another seed's first search moved the stablest energy by a mean of 0.15 eV (each about 6% of a typical one), and at worst by 0.65 eV. In cells four times as large, 9 energies at charge +1 moved by a mean of 0.02 eV (about 1%), 16 at +2 by 0.10 eV (2%), and 10 at higher charges by 0.25 eV (5%), and at worst by 0.53 eV. About a tenth of charged sites have a potential that is centred away from the guest, and can be further off. VASP's r²SCAN, at the same structures, differed from 21 energies of solution by a mean of 0.04 eV (1.5%). A search twice as hard found a site over 0.1 eV lower for 16 of 81 charges, and ended that much higher for 3. Real films have rarer and deeper sites, and other defects, than a few small cells do, and their density may differ.", "film_alone": {"atoms_in_a_cell": {"Si": 36, "F": 8, "O": 68}, "density_g_per_cm3": 2.2, "r²SCAN_permittivity_at_Γ_as_a_median_of_three_cells": {"static": 3.58, "optical": 2.07}, "gap_at_Γ_eV": {"r²SCAN": 6.57, "r²SCAN+rVV10": 6.45, "PBEsol": 5.86, "HSE06": 7.68, "DD-PBE0": 10.86}}, "definitions": "An energy of solution is that of moving one atom from its own crystal (hcp Cd, relaxed in each semilocal method on a dense mesh), or from the vacuum, to the lowest site found in a cell. Any electrons go to or from the middle of that method's gap. A real contact sets another Fermi level, and each eV higher adds the charge × 1 eV, so a negative energy needn't mean that the metal dissolves. A charge is the whole cell's, and needn't be the guest's oxidation state. Its images are corrected by Kumagai and Oba's scheme. Charges from 0 to +2 were tried. A learned potential relaxed over 100 starts in a cell, in its voids and its bonds, and at each charge r²SCAN relaxed the lowest few and some others. The guest replaces no atom, so a slow reaction with the film could end lower. A charge has values only if r²SCAN leaves no loose electron, hole or spin in the film in at least half of the cells, though the film's own bonds may take up or give a pair of electrons. A level under 0 or over the gap lies in a band. Two of the film's atoms count as bonded up to 0.33 Å over their covalent radii's sum, unless both are Si, Ge, B or P and they share two or more N, O or C neighbours. A bond is listed as broken or made only if their distance also changes by over 0.5 Å, and a metal's contacts with metals, Si or Ge aren't listed.", "stablest_charge_at_mid-gap": {"r²SCAN": "0", "r²SCAN+rVV10": "0", "PBEsol": "0", "HSE06": "0", "DD-PBE0": "+1"}, "its_mean_energy_of_solution_eV": {"from_its_crystal": {"r²SCAN": 1.01, "r²SCAN+rVV10": 0.96, "PBEsol": 1.22}, "from_the_free_atom": {"r²SCAN": -0.06, "r²SCAN+rVV10": -0.37, "PBEsol": 0.02, "HSE06": 0.24, "DD-PBE0": 0.07}}, "mean_charge_levels_over_the_valence_edge_eV": {"r²SCAN": {"+2/+1": 1.87, "+1/0": 2.62}, "r²SCAN+rVV10": {"+2/+1": 1.88, "+1/0": 2.62}, "PBEsol": {"+2/+1": 1.63, "+1/0": 2.14}, "HSE06": {"+2/+1": 2.66, "+1/0": 3.45}, "DD-PBE0": {"+2/+1": 4.74, "+1/0": 5.61}}, "methods_agree_on": {"the_stablest_charge": false, "the_sign_from_its_crystal": true, "the_sign_from_the_free_atom": false}, "by_charge": {"0": {"mean_from_its_crystal_eV": {"r²SCAN": 1.01, "r²SCAN+rVV10": 0.96, "PBEsol": 1.22}, "mean_from_the_free_atom_eV": {"r²SCAN": -0.06, "r²SCAN+rVV10": -0.37, "PBEsol": 0.02, "HSE06": 0.24, "DD-PBE0": 0.25}, "r²SCAN_lowest_sites": {"cell 1": {"from_its_crystal_eV": 0.98, "film's_bonds_changed": "none", "neighbours_Å": "none (the nearest is F at 3.04)", "guest's_Bader_charge_e": 0.13, "cell's_moment_μB": 0, "highest_filled_level": {"over_the_film's_valence_edge_eV": 3.21, "share_on_the_guest": 0.76}, "atoms_within_3.6_Å_of_the_guest_xyz": "F -0.72 2.57 -1.45; O -3.07 0.01 1.37; O 2.59 1.18 -1.81; O -1.69 -2.18 1.97; O -1.23 -3.01 -1.02; F -0.25 0.22 -3.54"}, "cell 2": {"from_its_crystal_eV": 1.05, "film's_bonds_changed": "none", "neighbours_Å": "none (the nearest is F at 3.11)", "guest's_Bader_charge_e": 0.13, "cell's_moment_μB": 0, "highest_filled_level": {"over_the_film's_valence_edge_eV": 3.27, "share_on_the_guest": 0.76}, "atoms_within_3.6_Å_of_the_guest_xyz": "F 1.56 -2.25 1.47; O -0.92 -2.40 -2.03; O -0.23 3.23 0.62; O -2.22 -0.21 -2.63; O -2.03 1.91 2.05"}, "cell 3": {"from_its_crystal_eV": 1.02, "film's_bonds_changed": "none", "neighbours_Å": "none (the nearest is O at 3.25)", "guest's_Bader_charge_e": 0.12, "cell's_moment_μB": 0, "highest_filled_level": {"over_the_film's_valence_edge_eV": 3.12, "share_on_the_guest": 0.78}, "atoms_within_3.6_Å_of_the_guest_xyz": "O -2.29 -1.61 1.65; O 1.91 2.49 0.98; O 1.98 -2.11 -1.75; F -0.11 -2.96 1.73; F -1.57 2.43 -1.99; O 0.06 -1.26 -3.29"}}}, "+1": {"mean_from_its_crystal_eV": {"r²SCAN": 1.68, "r²SCAN+rVV10": 1.57, "PBEsol": 2.02}, "mean_from_the_free_atom_eV": {"r²SCAN": 0.61, "r²SCAN+rVV10": 0.24, "PBEsol": 0.82, "HSE06": 0.63, "DD-PBE0": 0.07}, "r²SCAN_lowest_sites": {"cell 1": {"from_its_crystal_eV": 1.64, "charge_correction_in_that_eV": 0.45, "film's_bonds_changed": "none", "neighbours_Å": "O 2.59, O 2.69", "guest's_Bader_charge_e": 0.91, "cell's_moment_μB": 1.0, "guest's_Hirshfeld_moment_μB": 0.76, "highest_filled_level": {"over_the_film's_valence_edge_eV": 1.08, "share_on_the_guest": 0.71}, "lowest_empty_level": {"over_the_film's_valence_edge_eV": 2.41, "share_on_the_guest": 0.69}, "atoms_within_3.6_Å_of_the_guest_xyz": "O -1.60 -1.21 -1.63; F 0.78 0.40 -2.48; O -0.18 -2.68 -0.08; F 0.28 2.79 -0.41; O -1.94 0.30 2.29; Si -1.32 -2.78 -1.25; O -0.62 -1.87 2.90; O -3.23 0.79 -1.20"}, "cell 2": {"from_its_crystal_eV": 1.63, "charge_correction_in_that_eV": 0.46, "film's_bonds_changed": "none", "neighbours_Å": "O 2.50, F 2.52", "guest's_Bader_charge_e": 0.9, "cell's_moment_μB": 1.0, "guest's_Hirshfeld_moment_μB": 0.74, "highest_filled_level": {"over_the_film's_valence_edge_eV": 1.13, "share_on_the_guest": 0.7}, "lowest_empty_level": {"over_the_film's_valence_edge_eV": 2.47, "share_on_the_guest": 0.68}, "atoms_within_3.6_Å_of_the_guest_xyz": "O -1.03 -2.22 -0.55; F 0.40 -0.90 2.33; F 2.27 -1.32 0.38; O -1.23 2.57 1.07; O -3.16 0.44 -0.04; O -0.10 -1.53 -2.90; O -2.51 -1.61 1.50; Si -0.28 -2.78 -1.92; Si -3.24 -0.18 1.47; O -2.47 0.81 2.47; Si -2.26 -2.77 0.40"}, "cell 3": {"from_its_crystal_eV": 1.75, "charge_correction_in_that_eV": 0.45, "film's_bonds_changed": "none", "neighbours_Å": "O 2.54, O 2.56, O 2.69", "guest's_Bader_charge_e": 0.87, "cell's_moment_μB": 1.0, "guest's_Hirshfeld_moment_μB": 0.71, "highest_filled_level": {"over_the_film's_valence_edge_eV": 1.25, "share_on_the_guest": 0.67}, "lowest_empty_level": {"over_the_film's_valence_edge_eV": 2.48, "share_on_the_guest": 0.66}, "atoms_within_3.6_Å_of_the_guest_xyz": "O 0.94 0.22 -2.35; O 0.94 -1.00 2.17; O 1.57 -2.18 0.03; O -2.68 1.24 -1.27; O -2.47 -1.40 -1.69; Si 1.87 -2.22 1.63; O 3.11 0.84 -0.91; O -1.12 2.12 2.40; Si 2.53 0.66 -2.41"}}}, "+2": {"mean_from_its_crystal_eV": {"r²SCAN": 3.09, "r²SCAN+rVV10": 2.91, "PBEsol": 3.32}, "mean_from_the_free_atom_eV": {"r²SCAN": 2.02, "r²SCAN+rVV10": 1.58, "PBEsol": 2.13, "HSE06": 1.81, "DD-PBE0": 0.76}, "r²SCAN_lowest_sites": {"cell 1": {"from_its_crystal_eV": 3.09, "charge_correction_in_that_eV": 1.69, "film's_bonds_changed": "none", "neighbours_Å": "O 2.15, O 2.20, F 2.29, O 2.34, O 2.61", "guest's_Bader_charge_e": 1.5, "cell's_moment_μB": 0, "lowest_empty_level": {"over_the_film's_valence_edge_eV": 2.13, "share_on_the_guest": 0.53}, "atoms_within_3.6_Å_of_the_guest_xyz": "O -1.56 1.42 -0.38; O 0.94 -1.98 -0.17; F 1.07 0.39 1.99; O -1.09 -1.65 1.25; O -1.65 -0.58 -1.93; Si -0.19 -2.91 0.66; Si -2.21 0.97 -1.86; Si 2.62 -2.08 -0.38; Si -2.18 2.52 0.75; O 2.96 -0.96 -1.48; F 1.66 1.81 -2.54"}, "cell 2": {"from_its_crystal_eV": 3.09, "charge_correction_in_that_eV": 1.7, "film's_bonds_changed": "none", "neighbours_Å": "O 2.20, O 2.25, O 2.27, F 2.30", "guest's_Bader_charge_e": 1.51, "cell's_moment_μB": 0, "lowest_empty_level": {"over_the_film's_valence_edge_eV": 1.93, "share_on_the_guest": 0.55}, "atoms_within_3.6_Å_of_the_guest_xyz": "O 1.86 0.50 1.05; O -1.14 -1.68 0.96; O -2.24 0.06 -0.40; F 1.36 -1.37 -1.24; F 0.01 0.32 2.61; Si -2.68 -1.21 0.58; O -1.51 1.45 -2.37; Si 1.59 0.52 2.71; O 2.85 1.24 -1.24; Si 3.30 0.73 0.21; Si -2.87 0.95 -1.66; Si -0.66 -2.96 1.91; Si 1.59 -1.48 -2.86"}, "cell 3": {"from_its_crystal_eV": 3.1, "charge_correction_in_that_eV": 1.7, "film's_bonds_changed": "none", "neighbours_Å": "O 2.33, O 2.33, O 2.37, O 2.38, O 2.44, O 2.48, O 2.52", "guest's_Bader_charge_e": 1.44, "cell's_moment_μB": 0, "lowest_empty_level": {"over_the_film's_valence_edge_eV": 2.95, "share_on_the_guest": 0.42}, "atoms_within_3.6_Å_of_the_guest_xyz": "O 2.23 0.64 0.08; O -1.94 1.26 0.33; O -0.73 -2.10 0.80; O -0.67 0.42 2.24; O 0.51 0.76 -2.26; O 1.67 -1.82 0.27; O -1.40 -0.78 -1.95; Si -2.26 0.56 1.79; Si 2.79 -0.85 -0.38; O 0.91 2.84 0.37; Si -1.05 0.59 -2.78; Si 0.67 -2.97 0.90; Si 2.41 2.22 0.53; O 2.58 -0.88 -1.98; O -2.89 -0.88 1.52; Si -2.38 -2.28 0.89; Si -2.29 2.44 -0.77; O -1.96 1.77 -2.20; Si 1.93 0.25 -2.94"}}}}, "doubts": ["Some of these results are doubtful; see the notes after them."], "notes_on_the_results": {"doubts": ["No lower charge than the stablest was tried."]}, "run_times": ["the guest's starting places, by geometry alone, 3 runs: 13 to 16 s each on 4 vCPUs (Intel Xeon).", "relaxations with a learned potential, and not DFT, 18 runs (113 atoms): 5 to 39 s each on one shared H100.", "relaxations at each charge, in r²SCAN at the searches' cutoff, in our DFT code, 3 runs (113 atoms): 1,081 to 3,254 s each on 8 vCPUs (AMD EPYC, Intel Xeon).", "single points in r²SCAN, then r²SCAN+rVV10, then PBEsol, with the search for lower states, in our DFT code, 12 runs (112 to 113 atoms): 63 to 482 s each on 8 vCPUs (AMD EPYC, AMD EPYC 9755, Intel Xeon).", "single points in HSE06, then DD-PBE0, with the search for lower states, in our DFT code, 3 runs (112 atoms): 13 to 17 s each on one H200.", "single points in HSE06, then DD-PBE0, with the search for lower states, in our DFT code, 9 runs (113 atoms): 15 to 29 s each on one H100.", "relaxations of the film with the guest taken out, in r²SCAN at the searches' cutoff, in our DFT code, 3 runs (112 atoms): 118 to 387 s each on 4 vCPUs (AMD EPYC, AMD EPYC 9755, Intel Xeon).", "the free atom in r²SCAN, in our DFT code (1 atoms): 21 s on 8 vCPUs (AMD EPYC).", "the free atom in r²SCAN+rVV10, in our DFT code (1 atoms): 33 s on 8 vCPUs (AMD EPYC).", "the free atom in PBEsol, in our DFT code (1 atoms): 8 s on 8 vCPUs (AMD EPYC).", "the free atom in HSE06, in our DFT code (1 atoms): 29 s on 8 vCPUs (AMD EPYC).", "the free atom in DD-PBE0, in our DFT code (1 atoms): 66 s on 8 vCPUs (AMD EPYC).", "the guest's own crystal, relaxed in r²SCAN, in our DFT code (2 atoms): 21 s on 8 vCPUs (AMD EPYC).", "the guest's own crystal, relaxed in r²SCAN+rVV10, in our DFT code (2 atoms): 26 s on 8 vCPUs (AMD EPYC).", "the guest's own crystal, relaxed in PBEsol, in our DFT code (2 atoms): 16 s on 8 vCPUs (AMD EPYC)."]}